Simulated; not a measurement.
{"formula": "Sb2SeS2", "space_group": "Pnma", "property": "Bader charges", "method": {"name": "r²SCAN+rVV10, with Bader's analysis of the density", "program": "our DFT code", "known_error": "In our tests on over 100 crystals, our DFT code's and VASP's mean charges of an element differed by 0.01 e in the median, and by about 0.3 e at most, in perchlorates, where our DFT code's match a calculation with all the electrons."}, "notes": ["A Bader charge is not an oxidation state: in a salt it's usually smaller, and in an alloy it also counts how the atoms share the space.", "Our own script averages the atoms' charges, and gives any maximum of the density on a bond between two like atoms of a non-metal or metalloid to those atoms.", "The values leave out spin–orbit coupling.", "The remaining notes are on the crystal's structure and ground state.", "Without spin–orbit coupling, a narrow gap in r²SCAN+rVV10 of a compound of Sb, Te, Hg or Tl can be too wide as well as too narrow."], "caution": "The crystal's structure or ground state is in some doubt; see the notes after the results.", "structure": {"cell": {"a": 8.653, "b": 5.49, "c": 11.831}, "sites": [["Sb", "4c", 0.1378, 0.25, 0.2344], ["Sb", "4c", 0.1503, 0.25, 0.9055], ["Se", "4c", 0.3411, 0.25, 0.0733], ["S", "4c", 0.3634, 0.25, 0.7663], ["S", "4c", 0.4015, 0.25, 0.3962]], "relaxed_in": "r²SCAN+rVV10", "starting_structure": "a calculated one from the Alexandria database"}, "values": {"mean_charges_e": {"Sb": 1.16, "Se": -0.61, "S": -0.86}, "mean_basin_volumes_Å3": {"Sb": 22.4, "Se": 37.6, "S": 28.6}}, "ground_state": {"method": "r²SCAN+rVV10", "program": "our DFT code", "energy_above_hull_meV_per_atom": 89, "magnetic_order": "none"}, "notes_on_the_results": {"notes": ["The remaining notes are on the crystal's structure and ground state.", "Another structure of this formula, one built by analogy with a form of Sb₂Te₂Se, in space group R-3m, whose strongest bonds, judged by their lengths, form layers, lies 13 meV per atom below the crystal."]}, "run_times": {"this_property": ["Our DFT code, r²SCAN+rVV10 single point with Bader charges (20 atoms, 80 k-points): 16 s on 16 vCPUs (AMD EPYC)."]}}